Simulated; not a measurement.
{"formula": "C10H8Cl2N2S2Sn", "space_group": "C2/c", "property": "Bader charges", "method": {"name": "r²SCAN+rVV10, with Bader's analysis of the density", "program": "our DFT code", "known_error": "In our tests on over 100 crystals, our DFT code's and VASP's mean charges of an element differed by 0.01 e in the median, and by about 0.3 e at most, in perchlorates, where our DFT code's match a calculation with all the electrons."}, "notes": ["Sites are numbered by element in the order of the structure's list, and are given only where an element's atoms differ by 0.05 e or more.", "A Bader charge is not an oxidation state: in a salt it's usually smaller, and in an alloy it also counts how the atoms share the space.", "Our own script averages the atoms' charges, and gives any maximum of the density on a bond between two like atoms of a non-metal or metalloid to those atoms.", "The values leave out spin–orbit coupling.", "The remaining notes are on the crystal's structure and ground state.", "In a crystal of molecules, the gap in r²SCAN+rVV10 was typically 35 to 45% narrower than by G₀W₀ in our tests."], "values": {"mean_charges_e": {"N": -1.37, "H": 0.09, "Sn": 2.04, "C": 0.17, "S": -0.25, "Cl": -0.62}, "charges_of_unlike_sites_e": {"C1": -0.02, "C2": 0.33, "C3": 0.01, "C4": 0.02, "C5": 0.52}, "mean_basin_volumes_Å3": {"N": 13.6, "H": 6.3, "Sn": 13.3, "C": 10.4, "S": 30.3, "Cl": 33.0}}, "structure": {"cell": {"a": 6.236, "b": 12.81, "c": 16.393, "beta": 100.11}, "sites": [["N", "8f", 0.052, 0.0092, 0.1613], ["H", "8f", 0.0612, 0.1983, 0.5217], ["H", "8f", 0.1388, 0.429, 0.8092], ["H", "8f", 0.1505, 0.4226, 0.5052], ["H", "8f", 0.1972, 0.3025, 0.9264], ["Sn", "4e", 0, 0.8803, 0.25], ["C", "8f", 0.0286, 0.1452, 0.4694], ["C", "8f", 0.146, 0.0092, 0.3882], ["C", "8f", 0.1739, 0.1446, 0.0825], ["C", "8f", 0.191, 0.0776, 0.4552], ["C", "8f", 0.2083, 0.0753, 0.148], ["S", "8f", 0.1745, 0.4182, 0.1409], ["Cl", "8f", 0.1919, 0.2457, 0.6806]], "relaxed_in": "r²SCAN+rVV10", "starting_structure": "a measured one from the Crystallography Open Database"}, "ground_state": {"method": "r²SCAN+rVV10", "program": "our DFT code", "energy_above_hull_meV_per_atom": 253, "magnetic_order": "none"}, "run_times": {"this_property": ["Our DFT code, r²SCAN+rVV10 single point with Bader charges (50 atoms, 75 k-points): 28 s on 16 vCPUs (AMD EPYC)."]}}